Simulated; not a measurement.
{"formula": "ZrPd2Au", "space_group": "I4/mmm", "property": "plasma frequency and Fermi velocity", "method": {"name": "r²SCAN", "program": "The DFT code and BoltzTraP2 26.3.1", "known_error": "In our tests on 28 metals, its plasma frequencies missed the measured ones by 13% in the median and were mostly too high, most of all in the magnets Fe and FeSn, at 1.7 and 2.6 times the measured."}, "notes": ["BoltzTraP2 interpolated the bands from 278 irreducible k-points. The sums over the Fermi surface are at 300 K, without spin–orbit coupling. The plasma frequency is Drude's, unscreened. All electrons are taken to have one mean free path λ, which isn't calculated. Correlations that make electrons heavier are left out."], "structure": {"cell": {"a": 4.061, "c": 8.109}, "sites": [["Zr", "2a", 0, 0, 0], ["Pd", "4d", 0, 0.5, 0.25], ["Au", "2b", 0, 0, 0.5]], "relaxed_in": "r²SCAN", "starting_structure": "a calculated one from the Alexandria database"}, "values": {"plasma_frequency_eV": 4.54, "rms_fermi_velocity_1e5_m_per_s": 6.27, "resistivity_times_mean_free_path_1e-16_ohm_m2": 15.7, "lowest_plasma_frequency_eV": 4.32, "highest_plasma_frequency_eV": 4.64, "resistivity_times_mean_free_path_along_best_axis_1e-16_ohm_m2": 15.2, "resistivity_times_mean_free_path_along_worst_axis_1e-16_ohm_m2": 16.9}, "ground_state": {"method": "r²SCAN", "program": "dft", "energy_above_hull_meV_per_atom": 2, "magnetic_order": "none"}, "notes_on_the_results": {"notes": ["The plasma frequency is 4.64 eV in the ab plane and 4.32 along c, with a root mean square of 4.54. On their own k-mesh, these sums have 0.33 states per eV and atom at the Fermi level.", "The resistivity times λ is 15.2 × 10⁻¹⁶ Ω m² in the ab plane and 16.9 along c, with a harmonic mean of 15.7."]}, "run_times": {"this_property": ["r²SCAN single point with band energies, 3 runs (4 atoms, 800 k-points): from 10 s (bands at 105 k-points) to 14 s (bands at 320 k-points) on 4 vCPUs (AMD EPYC), summing to 37 s.", "BoltzTraP2, band interpolation and Boltzmann transport, 2 runs (4 atoms, 3 bands): 7 s (105 irreducible k-points) and 9 s (278 irreducible k-points) on 4 vCPUs (AMD EPYC).", "Together these used 3.5 vCPU-minutes."]}}